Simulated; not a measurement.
{"formula": "Y8C3Se3S", "space_group": "R-3m", "property": "relaxed structure and formation energy", "method": {"name": "r²SCAN", "program": "dft", "known_error": "On compounds other than oxides and halides in our tests, it missed measured formation enthalpies by 0.06 eV per atom and volumes by 1.6% on average. Its competing phases and elements may have used any of our builds. Put on one zero, their energies agreed within 0.13 meV per atom in nine of ten, but about one magnetic run in fifty ended in another state."}, "notes": ["A learned potential took the relaxation's first steps, and DFT finished it. No distortion of lower symmetry was looked for, except any that an order of spins or orbitals brings, so the crystal may be unstable against one.", "The hull is built from a list of measured and predicted phases of these elements, in the same method. Most of those were relaxed by a learned potential and then loosely by DFT, which in a few left the potential's cell as it was.", "In our tests the cohesive energies of 22 transition metals missed by 0.4 eV per atom on average, and a compound carries its elements' errors in proportion.", "The states at the Fermi level are averaged over about 0.1 eV.", "A label such as Y1 counts that element's sites, in the structure's order.", "The formation energy is relative to hcp Y (ferromagnetic in r²SCAN, unlike the real metal; the moments lower that metal by about 40 meV per Y atom), graphite, trigonal Se and orthorhombic S₈.", "Our list of phases has no other structure of this formula, so none was compared."], "values": {"formation_energy_eV_per_atom": -1.439, "energy_above_hull_meV_per_atom": 10, "cohesive_energy_eV_per_atom": 5.86, "band_gap_eV": 0.0, "states_at_fermi_level_per_eV_per_atom": 0.32, "unenhanced_sommerfeld_coefficient_mJ_per_K2_per_mol_of_atoms": 0.76, "density_g_per_cm3": 5.25, "volume_Å3_per_atom": 21.44, "magnetic_order": "none", "dimensions_of_bonding": 3, "is_polar": false, "nearest_neighbours_Å": {"Y–C": 2.53, "Y–S": 2.73, "Y–Se": 2.91}, "neighbours": {"Y1": "3 C at 2.55 Å, 3 Se at 2.91 Å and 3 Y at 3.39 Å [YC₃Se₃ octahedron, angles 81 to 96°]", "Y2": "2 C at 2.53 Å, 1 S at 2.73 Å, 2 Se at 2.92 Å and 5 Y (1 at 3.39, 2 at 3.52 and 2 at 3.65 Å) [YC₂SSe₂ square pyramid]", "C": "6 Y (4 at 2.53 and 2 at 2.55 Å)", "Se": "6 Y (2 at 2.91 and 4 at 2.92 Å)", "S": "6 Y at 2.73 Å"}, "lowest_mixture_of_other_formulas": [{"formula": "Y2CSe", "space_group": "R-3m", "share_of_atoms": 0.533, "formation_energy_eV_per_atom": -1.41, "structure_is_from": "Alexandria"}, {"formula": "Y6C2Se3S", "space_group": "C2/m", "share_of_atoms": 0.267, "formation_energy_eV_per_atom": -1.698, "structure_is_from": "Alexandria"}, {"formula": "Y3CS2", "space_group": "C2/m", "share_of_atoms": 0.133, "formation_energy_eV_per_atom": -1.829, "structure_is_by_analogy": true}, {"formula": "Y", "share_of_atoms": 0.067}], "energy_above_that_mixture_meV_per_atom": 10}, "structure": {"cell": {"a": 7.585, "c": 19.359}, "sites": [["Y", "6c", 0, 0, 0.2346], ["Y", "18h", 0.1545, 0.8455, 0.0946], ["C", "9d", 0.5, 0, 0.5], ["Se", "9e", 0.5, 0, 0], ["S", "3b", 0, 0, 0.5]], "relaxed_in": "r²SCAN", "before_relaxation": {"source": "a calculated one from the Alexandria database", "space_group": "R-3m", "cell": {"a": 7.6, "c": 19.417}, "sites": [["Y", "6c", 0, 0, 0.2348], ["Y", "18h", 0.1545, 0.8455, 0.0947], ["C", "9d", 0.5, 0, 0.5], ["Se", "9e", 0.5, 0, 0], ["S", "3b", 0, 0, 0.5]]}}, "notes_on_the_results": {"notes": ["Through its 3 C and 3 Se, Y1 shares edges with 12 Y, and corners with 6 Y (Y–C/Se–Y 180°). Through its 2 C, 2 Se and 1 S, Y2 shares edges with 8 Y, and corners with 9 Y (Y–C/Se/S–Y 88 to 180°).", "The relaxed crystal is itself among the listed phases, one from Alexandria.", "No lower state came from starting with parallel spins. The first, coarse run had moments, which died in the relaxation."]}, "run_times": {"relaxation_and_ground_state": ["The learned potential PET-MAD, first guess at the structure, which DFT may not use (15 atoms): 9 s on 4 vCPUs (Intel Xeon).", "r²SCAN single point, 4 runs (15 atoms): from 11 s (5×5×5 k-mesh, light settings) to 25 s (5×5×5 k-mesh, spin-polarised, light settings) on 4 vCPUs (AMD EPYC), summing to 73 s.", "r²SCAN single point (15 atoms, 7×7×7 k-mesh): 11 s on 16 vCPUs (AMD EPYC).", "r²SCAN relaxation, 2 runs (15 atoms, 5×5×5 k-mesh, spin-polarised, 5 steps): 16 to 23 s each on 16 vCPUs (AMD EPYC).", "r²SCAN single point with band energies (15 atoms, 162 k-points, bands at 101 k-points): 16 s on 16 vCPUs (AMD EPYC).", "Together these used 23 vCPU-minutes."]}}